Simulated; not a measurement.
{"formula": "K3SbS4", "space_group": "Cmc2_1", "property": "relaxed structure and ground state", "method": {"name": "revPBE", "program": "dft", "in_general": "The crystal is relaxed with density functional theory in a plane-wave PAW code, using revPBE, a GGA functional, with spin. DFT starts from a learned potential's guess (PET-MAD or PET-OMat) where that lies near the starting structure, and from the starting structure too where the guess goes far. A few collinear magnetic orders are tried wherever a moment survives, and the relaxation keeps the starting symmetry unless such an order lowers it. All this is at 0 K, for perfectly ordered crystals, without zero-point energy, spin–orbit coupling, a Hubbard U or long-range dispersion forces."}, "values": {"volume_Å3_per_atom": 33.21, "density_g_per_cm3": 2.3, "formation_energy_eV_per_atom": -0.872, "band_gap_eV": 2.22, "least_direct_gap_eV": 2.22, "magnetic_order": "none"}, "structure": {"cell": {"a": 11.243, "b": 11.817, "c": 7.998}, "sites": [["K", "4a", 0, 0.1906, 0], ["K", "8b", 0.2168, 0.4595, 0.0029], ["Sb", "4a", 0, 0.2584, 0.5011], ["S", "4a", 0, 0.078, 0.3684], ["S", "4a", 0, 0.4035, 0.294], ["S", "8b", 0.1725, 0.2755, 0.6704]], "relaxed_in": "revPBE", "starting_structure": "a measured one from the Crystallography Open Database", "before_relaxation": {"space_group": "Cmc2_1", "cell": {"a": 10.712, "b": 11.289, "c": 7.705}, "sites": [["K", "4a", 0, 0.2007, 0], ["K", "8b", 0.2232, 0.4699, 0.0078], ["Sb", "4a", 0, 0.2547, 0.4996], ["S", "4a", 0, 0.071, 0.3553], ["S", "4a", 0, 0.4091, 0.2957], ["S", "8b", 0.1778, 0.2692, 0.6748]]}}, "measured": ["Measured at an unlisted temperature: a = 10.712 Å, b = 11.289 Å and c = 7.705 Å (Bensch and Dürichen, Zeitschrift für Kristallographie - New Crystal Structures 212, 95, 1997; COD 8103946). The relaxed volume is 14.0% larger. In the measured cell, the relaxed fractional coordinates put every atom within 0.14 Å of its measured place."], "notes_on_the_results": {"notes": ["Relaxed K₃SbS₄: space group Cmc2_1, 16 atoms in the primitive cell, 33.21 Å³ per atom, 2.30 g/cm³", "Neighbours: K1 has 7 S (5 at 3.23 to 3.44 and 2 at 3.95 Å). K2 has 6 S at 3.33 to 3.47 Å. Sb has 4 S (2 at 2.37 and 2 at 2.38 Å) [SbS₄ tetrahedron]. S1 has 1 Sb at 2.38 Å and 4 K (1 at 3.23, 1 at 3.34 and 2 at 3.39 Å). S2 has 1 Sb at 2.38 Å and 5 K (2 at 3.37 and 3 at 3.44 Å). S3 has 1 Sb at 2.37 Å and 5 K (4 at 3.33 to 3.47 and 1 at 3.95 Å).", "Formation energy: −0.872 eV per atom, from bcc K (space group Im-3m), rhombohedral Sb (space group R-3m) and orthorhombic S₈ (space group Fddd).", "Magnetism: no moments survive from a start with parallel spins.", "Band gap (revPBE): 2.22 eV, direct, at Γ."]}, "run_times": {"this_calculation": ["revPBE single point, 2 runs (16 atoms): 12 s (3×3×3 k-mesh, spin-polarised) and 16 s (96 k-points) on 4 vCPUs (AMD EPYC).", "revPBE relaxation (16 atoms, 3×3×3 k-mesh, 6 steps): 14 s on 4 vCPUs (AMD EPYC).", "revPBE single point with band energies, 2 runs (16 atoms, 3×3×3 k-mesh): 9 s (bands at 9 k-points) and 18 s (bands at 40 k-points) on 4 vCPUs (AMD EPYC).", "Together these used 4.6 vCPU-minutes."]}}